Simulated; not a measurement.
{"formula": "Rb5Li6B11O22", "space_group": "C2", "property": "relaxed structure and ground state", "method": {"name": "optB86b-vdW", "program": "VASP 6.6.1", "in_general": "The crystal is relaxed with density functional theory in VASP, a plane-wave PAW code, using optB86b-vdW, a nonlocal van der Waals functional, with spin. DFT starts from a learned potential's guess (PET-MAD or PET-OMat) where that lies near the starting structure, and from the starting structure too where the guess goes far. A few collinear magnetic orders are tried wherever a moment survives, and the relaxation keeps the starting symmetry unless such an order lowers it. All this is at 0 K, for perfectly ordered crystals, without zero-point energy, spin–orbit coupling or a Hubbard U. VASP gives the energies, forces and stresses, and our own optimiser moves the atoms and the cell, with the stress corrected for the finite cutoff."}, "structure": {"cell": {"a": 11.629, "b": 7.137, "c": 13.716, "beta": 106.46}, "sites": [["Rb", "2a", 0, 0, 0], ["Rb", "4c", 0.1778, 0.1538, 0.7879], ["Rb", "4c", 0.2039, 0.3485, 0.4117], ["Li", "4c", 0.0782, 0.5363, 0.5961], ["Li", "4c", 0.2064, 0.3187, 0.0445], ["Li", "4c", 0.2241, 0.6856, 0.7689], ["B", "2b", 0, 0.1629, 0.5], ["B", "4c", 0.0054, 0.8686, 0.4088], ["B", "4c", 0.0113, 0.7269, 0.7663], ["B", "4c", 0.0485, 0.4246, 0.1647], ["B", "4c", 0.145, 0.5694, 0.9263], ["B", "4c", 0.1598, 0.919, 0.3147], ["O", "2b", 0, 0.3518, 0.5], ["O", "2b", 0, 0.7605, 0.5], ["O", "4c", 0.0468, 0.0593, 0.5896], ["O", "4c", 0.0515, 0.5418, 0.2466], ["O", "4c", 0.0629, 0.419, 0.9143], ["O", "4c", 0.0635, 0.7648, 0.6824], ["O", "4c", 0.0734, 0.8718, 0.2233], ["O", "4c", 0.1161, 0.7225, 0.8605], ["O", "4c", 0.1314, 0.8911, 0.4059], ["O", "4c", 0.1409, 0.3185, 0.1594], ["O", "4c", 0.2325, 0.4879, 0.6848], ["O", "4c", 0.2504, 0.0643, 0.0012]], "relaxed_in": "optB86b-vdW", "starting_structure": "a measured one from the Crystallography Open Database", "before_relaxation": {"space_group": "C2", "cell": {"a": 11.625, "b": 7.101, "c": 13.744, "beta": 106.87}, "sites": [["Rb", "2a", 0, 0, 0], ["Rb", "4c", 0.1758, 0.1466, 0.7871], ["Rb", "4c", 0.2034, 0.3501, 0.4114], ["Li", "4c", 0.0799, 0.5226, 0.5963], ["Li", "4c", 0.2077, 0.3151, 0.0458], ["Li", "4c", 0.2266, 0.6755, 0.7673], ["B", "2b", 0, 0.1541, 0.5], ["B", "4c", 0.0058, 0.8561, 0.4099], ["B", "4c", 0.0134, 0.7168, 0.7655], ["B", "4c", 0.048, 0.4195, 0.1646], ["B", "4c", 0.1471, 0.5635, 0.9269], ["B", "4c", 0.1573, 0.9113, 0.3168], ["O", "2b", 0, 0.3392, 0.5], ["O", "2b", 0, 0.7504, 0.5], ["O", "4c", 0.0457, 0.0479, 0.5894], ["O", "4c", 0.0498, 0.5354, 0.2453], ["O", "4c", 0.0629, 0.416, 0.9139], ["O", "4c", 0.0642, 0.7543, 0.6813], ["O", "4c", 0.0698, 0.8657, 0.225], ["O", "4c", 0.1184, 0.7156, 0.8587], ["O", "4c", 0.1306, 0.8768, 0.4061], ["O", "4c", 0.14, 0.3174, 0.1591], ["O", "4c", 0.2362, 0.4804, 0.6836], ["O", "4c", 0.2495, 0.0596, 0.0011]]}}, "values": {"volume_Å3_per_atom": 12.41, "density_g_per_cm3": 2.86, "formation_energy_eV_per_atom": -2.459, "band_gap_eV": 4.42, "least_direct_gap_eV": 4.55, "magnetic_order": "none"}, "measured": ["Measured at 153 K: a = 11.625 Å, b = 7.101 Å, c = 13.744 Å and β = 106.87° (Yang et al., Crystal Growth & Design, 2011; COD 4500907). The relaxed volume is 0.6% larger. In the measured cell, the relaxed fractional coordinates put every atom within 0.07 Å of its measured place."], "notes_on_the_results": {"notes": ["Relaxed Rb₅Li₆B₁₁O₂₂: space group C2, 44 atoms in the primitive cell, 12.41 Å³ per atom, 2.86 g/cm³", "Neighbours: Rb1 and Rb2 have 10 O at 2.80 to 3.51 Å and 2 Li at 3.24 to 3.41 Å [more O from 3.78 Å]. Rb3 has 9 O at 2.70 to 3.37 Å and 1 Li at 3.06 Å [1 more O at 3.57 Å]. Li1 has 4 O at 1.89 to 2.11 Å [LiO₄, with angles of 70 to 148°]. Li2 has 5 O at 1.94 to 2.22 Å. Li3 has 4 O at 1.84 to 2.03 Å [LiO₄, with angles of 72 to 133°]. B1, B4, B5 and B6 have 3 O at 1.33 to 1.43 Å. B2 and B3 have 4 O at 1.46 to 1.50 Å. O1, O11 and O12 have 1 B at 1.34 to 1.35 Å, 2 Li at 1.84 to 2.02 Å and 2 Rb at 2.88 to 3.08 Å. O2 and O6 have 2 B at 1.47 to 1.49 Å (117 to 121° apart) and 2 Li at 1.99 to 2.11 Å. O3, O4 and O9 have 2 B at 1.39 to 1.50 Å (116 to 122° apart) and 2 Rb (1 at 2.70 to 2.81 and 1 at 3.27 to 3.41 Å). O5 has 2 B at 1.42 and 1.43 Å (120° apart), 1 Li at 2.19 Å and 2 Rb at 3.11 and 3.37 Å. O7 has 2 B at 1.41 and 1.46 Å (114° apart) and 3 Rb (1 at 3.08, 1 at 3.33 and 1 at 3.51 Å). O8 has 2 B at 1.40 and 1.50 Å (124° apart), 2 Li at 2.03 and 2.22 Å and 2 Rb at 3.30 and 3.37 Å. O10 has 1 B at 1.33 Å, 2 Li at 1.86 and 1.94 Å and 3 Rb (1 at 3.14, 1 at 3.26 and 1 at 3.33 Å). The shortest Li–B distance is 2.38 Å, Li–Li 2.63 Å and Rb–B 3.24 Å.", "Formation energy: −2.459 eV per atom, from bcc Rb (space group Im-3m), bcc Li (space group Im-3m), α-rhombohedral B (space group R-3m) and O₂ molecules.", "Magnetism: no moments survive from a start with parallel spins.", "Band gap (optB86b-vdW): 4.42 eV, indirect, from a point near k = (0, 0.67, 0) to Γ. The least direct gap is 4.55 eV, at Γ. Here k is in the reciprocal axes of the conventional cell."]}, "run_times": {"this_calculation": ["The learned potential PET-MAD, first guess at the structure, which DFT may not use (44 atoms): 37 s on 4 vCPUs (Intel Xeon).", "VASP, optB86b-vdW single point, 2 runs (44 atoms): 5.2 min (15 k-points, spin-polarised, light settings) and 6.1 min (42 k-points) on 32 vCPUs.", "The learned potential PET-OMat, finite-difference Hessian to precondition DFT's relaxation (44 atoms): 25 s on 4 vCPUs (AMD EPYC).", "VASP, optB86b-vdW relaxation (44 atoms, 15 k-points, 5 steps): 12 min on 32 vCPUs (AMD EPYC).", "VASP, optB86b-vdW single point with band energies (44 atoms, 24 k-points, bands at 65 k-points): 9.9 min on 32 vCPUs (Intel Xeon).", "Together these used 18 vCPU-hours."]}}